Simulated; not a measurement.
{"formula": "TiV2MoO6", "space_group": "R3", "property": "lattice thermal conductivity", "of": {"temperature_K": 300}, "method": {"name": "the phonons' Boltzmann equation with three-phonon, four-phonon and isotope scattering but none by spins, and wave-like tunnelling between branches, on forces from r²SCAN+U", "program": "Our DFT code, phono3py 4.13 and FourPhonon 1.3, with our own scripts for the force constants", "known_error": "Our test against measurement left out runs that failed such a check."}, "notes": ["The crystal is taken as perfectly ordered, and any mixing of its elements on one kind of site, as in a solid solution, would usually lower the conductivity, and greatly if their masses differ widely.", "The forces are those of the antiferromagnetic state that was calculated, at 0 K. Heat that the spins carry is left out, and so is their scattering of phonons. That scattering would lower the lattice's part, above all where the spins are disordered. In our test at 300 K, MnF₂, MnO and MnTe, and NiO and Fe₂O₃ with a U, came out at 0.7 to 1.4 times their measured conductivities, but Cr₂O₃ at 3.4 times.", "An element's sites are numbered in the order in which the structure lists them.", "Wavevectors q are in the reciprocal axes of the conventional cell.", "The remaining notes are on the crystal's structure and ground state.", "In r²SCAN+U, our DFT code puts Mo₂O₃, of which our lists have no measured sample, 0.2 eV per Mo below a mixture of Mo and MoO₂, with the metal at its fitted energy. VASP, whose U acts on other orbitals, puts it 0.1 eV above. So the energy of a reaction in which trivalent Mo changes its valence is unsure by a few tenths of an eV per Mo, which can bear on the energy above the hull.", "The gap in r²SCAN+U may be too narrow, but a U on Mo or W can also open a gap in a crystal that is really a metal.", "r²SCAN+U can choose the wrong magnetic order, or give one to a crystal that really has none."], "caution": "Some of these results are doubtful; see the notes after them.", "structure": {"cell": {"a": 5.093, "c": 14.347}, "sites": [["Ti", "3a", 0, 0, 0], ["V", "3a", 0, 0, 0.1951], ["V", "3a", 0, 0, 0.6988], ["Mo", "3a", 0, 0, 0.5029], ["O", "9b", -0.0076, 0.6917, 0.095], ["O", "9b", 0.0157, 0.3219, 0.6038]], "relaxed_in": "r²SCAN+U (U = 1.4 eV on Ti, 1 eV on V and 2.7 eV on Mo)", "starting_structure": "a calculated one from the Alexandria database"}, "values": {"conductivity_W_per_m_K": null}, "ground_state": {"method": "r²SCAN+U", "program": "our DFT code", "energy_above_hull_meV_per_atom": 12, "magnetic_order": "antiferromagnetic"}, "notes_on_the_results": {"notes": ["The conductivity isn't settled, since the fitted force constants miss the cubic forces by 28.3%, where the limit is 25%. That is a failure of the fit, which in a magnet or a metal can come of the electrons changing their state as the atoms move.", "The solution itself came to 9.07 W/(m K), as a mean over directions. That and the figures below may be far off, and count as no values. The force constants were fitted to the forces in 70 randomly displaced supercells, with Born charges found by perturbation theory in our DFT code with PBEsol+U, on the crystal as relaxed in that, with a U of 4.38 eV on Mo and 2.4 eV on V.", "By direction, the solution came to 9.77 W/(m K) in the plane of a and b, and 7.65 along c.", "The heat capacity is 2.95 MJ/(m³ K). In displacements as large as classical thermal motion's, the cubic forces are 16% of the harmonic ones. The strongest bonds set that figure, which says little of a loosely held atom. Over all the modes, most of which carry little heat, the phonons' widths are on average 1.8% of their frequencies. Four-phonon collisions make 3% of the scattering of those that carry the heat.", "Half of the heat is carried by phonons below 86 cm⁻¹, and nine tenths below 208, in a spectrum that reaches 675. Half is carried by free paths of over 39 nm, in modes that hold 0.77% of the heat capacity. Half is carried by phonons that are faster than 3.9 km/s, and half by those that live longer than 8.0 ps. These medians follow whichever modes still carry the heat, so more scattering can raise them.", "By frequency, in steps of 50 cm⁻¹ from zero, the shares of the heat are 14, 45, 23, 7, 5 and 3%, with 3% above 300. By branch, counted from the lowest at each wavevector, the first 6 carry 20, 28, 37, 2, 1 and 1%, and the other 24 together 10%.", "These are the 8 modes with the largest shares of the heat on this mesh of 1,089 wavevectors, each with its number of equivalent wavevectors, its frequency, speed and lifetime, and their joint share: branch 3 at q = (1/11, 0, 0), ×6, 52 cm⁻¹, 7.5 km/s, 50 ps, 11.4%; branch 3 at q = (0, 0, 1/3), ×2, 58 cm⁻¹, 7.4 km/s, 59 ps, 5.7%; branch 2 at q = (1/11, 0, 0), ×6, 31 cm⁻¹, 4.5 km/s, 53 ps, 4.4%; branch 3 at q = (1/11, 1/11, 0), ×6, 89 cm⁻¹, 7.3 km/s, 17 ps, 2.8%; branch 2 at q = (0, 1/11, 1/3), ×6, 40 cm⁻¹, 3.8 km/s, 42 ps, 2.4%; branch 3 at q = (1/11, 0, 1/3), ×6, 76 cm⁻¹, 7.2 km/s, 9.2 ps, 1.9%; branch 3 at q = (2/11, 0, 0), ×6, 102 cm⁻¹, 7.0 km/s, 13 ps, 1.8%; branch 3 at q = (0, 1/11, 1/3), ×6, 77 cm⁻¹, 7.2 km/s, 8.0 ps, 1.6%. The modes nearest Γ also stand for the longer waves that the mesh misses, so their shares, and those of the lowest frequencies, depend on the mesh.", "It would be 3% higher without four-phonon scattering, 1% higher with one isotope of each element, and the same by relaxation times. Tunnelling between modes gives 4% of it, or 0.38 W/(m K), which is left out of the shares of the heat above. Our own correction for the longest sound waves, which phono3py's mesh samples poorly, gives 13% of the conductivity. In grains of 100 nm, whose walls scatter every phonon, it is 5.83 W/(m K), or 64% as much. That includes 0.38 W/(m K) of tunnelling, which was calculated again with the walls' scattering added to the modes' widths. Of the heat in those grains, tunnelling aside, half is carried below 108 cm⁻¹ and nine tenths below 240, and the lowest three branches carry 78%. With tunnelling, the conductivity within such a grain is 6.27 W/(m K) along a, 6.27 along b and 4.95 along c. Tunnelling isn't calculated again for the mean values without four-phonon scattering and with one isotope of each element, but is held at 0.38 W/(m K).", "By the fitted force constants, the lowest optical mode at Γ is 208 cm⁻¹, moving the atoms mostly perpendicular to c, with 33% of its kinetic energy on Mo, 31% on V (23% on V1), 18% on Ti and 18% on O (13% on O2); and the lowest mode of the waves that double the cell, at q = (0, 0, 3/2), is 102 cm⁻¹, moving the atoms mostly perpendicular to c, with 34% of its kinetic energy on V (32% on V1), 31% on Mo and 26% on O (16% on O1 and 10% on O2). A mode can be low because its atoms are heavy, so these shares needn't show which atom is held most loosely.", "A separate calculation of its harmonic spectrum, by frozen waves, found no imaginary mode at its own wavevectors.", "The remaining notes are on the crystal's structure and ground state.", "The lowest calculated mixture of competing phases rests on the fitted energy of Mo, with which that metal's compounds are usually off by 0.1 eV for each of its atoms, and seldom by over 0.3. Alloys and other metal-rich compounds of Mo are left out in r²SCAN+U, and one of them might lower the mixture."]}, "run_times": {"this_property": ["Drawing of randomly displaced supercells: 2 s on 4 vCPUs (Intel Xeon).", "Our DFT code, r²SCAN+U single point, 74 runs (spin-polarised): from 22 s (60 atoms, 2×2×2 k-mesh) to 9.4 min (100 atoms, 18 k-points) on 16 vCPUs, summing to 2.2 h.", "Our DFT code, PBEsol+U single point, 4 runs (20 atoms, spin-polarised): from 5 s (32 k-points, light settings) to 11 s (49 k-points) on 4 vCPUs, summing to 33 s.", "Our DFT code, PBEsol+U single point, 2 runs (20 atoms, spin-polarised): 12 s (242 k-points) and 18 s (256 k-points) on 16 vCPUs.", "Our DFT code, PBEsol+U search for the lowest filling of the orbitals, 2 runs (20 atoms, 16 k-points, spin-polarised, light settings): 5 to 48 s each on 4 vCPUs (AMD EPYC).", "Our DFT code, PBEsol+U relaxation (20 atoms, 98 k-points, spin-polarised, 6 steps): 12 s on 16 vCPUs (Intel Xeon).", "Our DFT code, PBEsol+U single point with band energies, 3 runs (20 atoms, 242 k-points, spin-polarised): from 14 s (bands at 19 k-points) to 40 s (bands at 120 k-points) on 16 vCPUs (AMD EPYC), summing to 78 s.", "Our DFT code, PBEsol+U DFPT permittivity and Born charges with their ground state (20 atoms, 108 k-points, further k-points of its own for the field's response, spin-polarised): 33 s on 16 vCPUs (AMD EPYC).", "phono3py and FourPhonon, phonon Boltzmann transport with three-phonon scattering and randomly sampled four-phonon processes, after a fit of force constants to given forces (10 atoms, 1,089 three-phonon q-points): 4.7 min on 16 vCPUs (AMD EPYC).", "Together these used 38 vCPU-hours."]}}